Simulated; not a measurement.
{"formula": "BiCr3(BO3)4", "space_group": "R32", "property": "surface energy and band edges", "of": {"face": "(1 1 -2 3)", "terminations": ["O (out of BO), with half a plane of B at 0.75 Å, Bi at 0.88 Å, half a plane of O at 1.08 Å, O at 1.21 Å, O (out of 3 O) at 1.60 Å, half a plane of Cr at 2.12 Å, BO at 2.23 Å, 2 O at 2.44 Å, half a plane of O at 2.66 Å and Cr at 2.85 Å beneath it as cut", "half a plane of O, with half a plane of Cr at 0.52 Å, B at 0.64 Å, 2 O (out of 3 O) at 0.96 Å, half a plane of O at 1.56 Å, O at 1.67 Å, half a plane of B at 1.88 Å, Cr at 2.00 Å, 2 O at 2.20 Å, 2 O at 2.41 Å, B (out of BO) at 2.61 Å and 2 Cr at 2.74 Å beneath it as cut"]}, "method": {"name": "r²SCAN+U (U = 1 eV on Cr) on a slab, with HSE06 for the band edges that are marked so", "program": "dft", "known_error": "Magnets with a gap are untested, and on ten faces of other crystals ionisation energies were on average 0.8 eV too low in r²SCAN and 0.4 eV off in HSE06, and up to 1.7 and 1.1 too low. No slab in those tests had a U."}, "notes": ["The slab was started in the crystal's magnetic order, and no other was tried at the face.", "The band edges are the crystal's own, and leave out the face's states in the gap, which either side may hold.", "The moments are sizes, for each element's outermost atoms, however deep those lie. Each is within a sphere whose radius is about 0.4 of its atom's shortest bond, so a change in that bond at the face changes the value by that alone.", "The cut isn't flat, but goes round some atoms.", "The cut breaks 10.1 Cr–O (1.95 to 2.01 Å) and 3.4 Bi–O (2.40 Å) bonds per nm², for the two new faces together.", "The slab's two sides differ, so its energy and stress are their means, and any pair of numbers is in the order of the terminations.", "With a U, the d or f electrons at a face may have several states, and no other was sought.", "The slab is bare and stoichiometric. A learned potential (PET-OMat) chose its cut and starting positions, from which r²SCAN+U relaxed it, with its middle held. A reconstruction may have been missed.", "The remaining notes are on the crystal's structure and ground state.", "In our tests on oxides, the gap in r²SCAN with a U missed measured ones by 0.5 eV on average, and was about as often too wide as too narrow.", "With spin–orbit coupling a gap in r²SCAN+U is usually too narrow, so it needn't be nearer the real one than the gap without.", "r²SCAN+U can choose the wrong magnetic order, or give one to a crystal that really has none."], "structure": {"cell": {"a": 9.535, "c": 7.522}, "sites": [["Bi", "3a", 0, 0, 0], ["Cr", "9d", 0.5562, 0, 0], ["B", "3b", 0, 0, 0.5], ["B", "9e", 0.4431, 0, 0.5], ["O", "9e", 0.5879, 0, 0.5], ["O", "9e", 0.8552, 0, 0.5], ["O", "18f", 0.03, 0.218, 0.185]], "relaxed_in": "r²SCAN+U (U = 1 eV on Cr)", "starting_structure": "a calculated one from the Alexandria database", "slab": {"atoms": 160, "thickness_A": 17.8, "surface_cell": {"a": 6.05, "b": 14.78, "gamma": 84.3}}}, "values": {"mean_surface_energy_J_per_m2": 1.23, "ionisation_energy_eV": [5.79, 6.17], "electron_affinity_eV": [2.8, 3.18], "ionisation_energy_hse06_eV": [6.52, 6.93], "electron_affinity_hse06_eV": [2.21, 2.61], "filled_surface_states_above_valence_top_eV": 0.4, "empty_surface_states_below_conduction_bottom_eV": 1.19, "mean_tensile_surface_stress_averaged_over_directions_N_per_m": 1.0, "outer_atoms_move_out_from_slab_middle_A": [{"O": -0.19}, {"O": -0.11}], "moment_within_spheres_of_topmost_atoms_μB": [{"Cr": 2.4}, {"Cr": 2.32}], "their_moment_within_spheres_in_the_crystal_μB": [{"Cr": 2.43}, {"Cr": 2.43}]}, "ground_state": {"method": "r²SCAN+U", "program": "dft", "energy_above_hull_meV_per_atom": 7, "magnetic_order": "ferromagnetic"}, "notes_on_the_results": {"notes": ["The values leave out spin–orbit coupling, which takes the crystal's gap from 2.99 to 2.63 eV, and can move both band edges.", "Another cut of this face gives 1.26 J/m², as the mean of its two sides."]}, "run_times": {"this_property": ["The learned potential PET-OMat, first guess at the structure, which DFT may not use (20 atoms): 8 s on 4 vCPUs (AMD EPYC).", "The learned potential PET-OMat, screening and relaxations of candidate slabs, 5 runs: from 10 s (at most 96 atoms) to 22 min (at most 200 atoms, 7 faces) on 16 vCPUs (AMD EPYC), summing to 43 min.", "r²SCAN+U single point, 16 runs (spin-polarised, cell with vacuum): from 13 s (40 atoms, 4 k-points) to 4.8 min (160 atoms, 8 k-points) on 16 vCPUs (AMD EPYC), summing to 29 min.", "r²SCAN+U single point, 3 runs (20 atoms, spin-polarised): from 35 s (80 k-points) to 65 s (96 k-points) on 4 vCPUs (AMD EPYC), summing to 2.6 min.", "r²SCAN+U relaxation in a fixed cell, 8 runs (spin-polarised, cell with vacuum): from 44 s (40 atoms, 9 k-points, 6 steps) to 6.8 min (160 atoms, 6 k-points, 7 steps) on 16 vCPUs (AMD EPYC), summing to 25 min.", "r²SCAN+U single point with band energies, 4 runs (spin-polarised, cell with vacuum): from 1.8 min (60 atoms, 16 k-points, bands at 20 k-points) to 9.8 min (160 atoms, 8 k-points, bands at 17 k-points) on 16 vCPUs (AMD EPYC), summing to 24 min.", "r²SCAN+U single point with band energies (20 atoms, 54 k-points, bands at 1 k-point, spin-polarised): 19 s on 4 vCPUs (AMD EPYC).", "HSE06 single point with band energies (20 atoms, 54 k-points, bands at 4 k-points, spin-polarised): 73 s on 16 vCPUs (AMD EPYC).", "HSE06 single point, 4 runs (spin-polarised, cell with vacuum): from 39 s (40 atoms, 4 k-points) to 4.1 min (100 atoms, 2 k-points) on 16 vCPUs (AMD EPYC), summing to 11 min.", "Together these used 36 vCPU-hours.", "These runs were for 4 cuts of its faces together."]}}